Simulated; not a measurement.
{"formula": "Ni3Ir2Ga3", "space_group": "Cmmm", "property": "relaxed structure and formation energy", "method": {"name": "r²SCAN", "program": "dft", "known_error": "On magnetic metals in our tests, it missed measured formation enthalpies by 0.08 eV per atom and volumes by 2% on average. Its competing phases and elements may have used any of our builds. Put on one zero, their energies agreed within 0.13 meV per atom in nine of ten, but about one magnetic run in fifty ended in another state."}, "notes": ["A learned potential took the relaxation's first steps, and DFT finished it. No distortion of lower symmetry was looked for, except any that an order of spins or orbitals brings, so the crystal may be unstable against one.", "The values with spin–orbit coupling rest on a further run, with no atom moved and the spins started along c. All the others leave it out.", "The hull is built from a list of measured and predicted phases of these elements, in the same method. Most of those were relaxed by a learned potential and then loosely by DFT, which in a few left the potential's cell as it was.", "In our tests the cohesive energies of 22 transition metals missed by 0.4 eV per atom on average, and a compound carries its elements' errors in proportion.", "The states at the Fermi level are averaged over about 0.1 eV.", "A label such as Ni1 counts that element's sites, in the structure's order.", "The formation energy is relative to ferromagnetic fcc Ni, fcc Ir and α-Ga.", "Our list of phases has no other structure of this formula, so none was compared."], "caution": "Some of these results are doubtful; see the notes after them.", "structure": {"cell": {"a": 6.916, "b": 7.591, "c": 3.861}, "sites": [["Ni", "2a", 0, 0, 0], ["Ni", "4e", 0.25, 0.25, 0], ["Ir", "4h", 0.2751, 0, 0.5], ["Ga", "2b", 0.5, 0, 0], ["Ga", "4j", 0, 0.2202, 0.5]], "relaxed_in": "r²SCAN", "before_relaxation": {"source": "a calculated one, made by putting other elements into a structure from the Materials Project or the Crystallography Open Database and relaxing it with the learned potential PET-OMat", "space_group": "Cmmm", "cell": {"a": 6.996, "b": 7.663, "c": 3.898}, "sites": [["Ni", "2a", 0, 0, 0], ["Ni", "4e", 0.25, 0.25, 0], ["Ir", "4h", 0.2763, 0, 0.5], ["Ga", "2b", 0.5, 0, 0], ["Ga", "4j", 0, 0.2187, 0.5]]}}, "values": {"formation_energy_eV_per_atom": -0.36, "energy_above_hull_meV_per_atom": 0, "cohesive_energy_eV_per_atom": 4.95, "band_gap_eV": 0.0, "states_at_fermi_level_per_eV_per_atom": 0.49, "unenhanced_sommerfeld_coefficient_mJ_per_K2_per_mol_of_atoms": 1.15, "density_g_per_cm3": 12.61, "volume_Å3_per_atom": 12.67, "magnetic_order": "ferromagnetic", "kind_of_order_is_decided_in_this_method": true, "net_moment_μB_per_formula_unit": 0.74, "formation_energy_with_spin_orbit_eV_per_atom": -0.352, "band_gap_with_spin_orbit_eV": 0.0, "states_at_fermi_level_with_spin_orbit_per_eV_per_atom": 0.53, "dimensions_of_bonding": 3, "is_polar": false, "nearest_neighbours_Å": {"Ir–Ga": 2.48, "Ni–Ga": 2.55, "Ni–Ni": 2.57}, "neighbours": {"Ni1": "4 Ga at 2.55 Å, 4 Ni at 2.57 Å and 4 Ir at 2.71 Å [cuboctahedron]", "Ni2": "2 Ni at 2.57 Å, 6 Ga (2 at 2.57 and 4 at 2.60 Å) and 4 Ir at 2.71 Å [cuboctahedron]", "Ir": "6 Ga (2 at 2.48, 2 at 2.53 and 2 at 2.63 Å), 6 Ni at 2.71 Å and 1 Ir at 3.11 Å", "Ga1": "4 Ir at 2.48 Å, 4 Ni at 2.57 Å and 4 Ga at 2.87 Å [cuboctahedron]", "Ga2": "4 Ir (2 at 2.53 and 2 at 2.63 Å), 6 Ni (2 at 2.55 and 4 at 2.60 Å) and 2 Ga at 2.87 Å [cuboctahedron]"}, "lowest_mixture_of_other_formulas": [{"formula": "IrGa", "space_group": "C2/m", "share_of_atoms": 0.5, "formation_energy_eV_per_atom": -0.441, "structure_is_by_analogy": true}, {"formula": "Ni3Ga", "space_group": "Pm-3m", "share_of_atoms": 0.5, "formation_energy_eV_per_atom": -0.278, "structure_is_from": "the Materials Project"}], "energy_above_that_mixture_meV_per_atom": -1}, "notes_on_the_results": {"notes": ["The IrGa in the mixture lies 11 meV per atom below a measured form, which is in space group Pm-3m (COD 1523837).", "DFT often gives a metal weak moments that the real one lacks, so this one's may not be real.", "Spin–orbit coupling takes its largest spin moment from 0.35 to 0.23 μB."]}, "run_times": {"relaxation_and_ground_state": ["The learned potential PET-OMat, first guess at the structure, which DFT may not use (8 atoms): 6 s on 4 vCPUs (Intel Xeon).", "r²SCAN single point, 8 runs (8 atoms): from 8 s (300 k-points, light settings) to 18 s (360 k-points, spin-polarised, light settings) on 4 vCPUs (AMD EPYC), summing to 1.9 min.", "r²SCAN single point, 8 runs (spin-polarised): from 11 s (16 atoms, 150 k-points, light settings) to 43 s (32 atoms, 96 k-points, light settings) on 16 vCPUs (AMD EPYC), summing to 3.0 min.", "r²SCAN relaxation, 2 runs (spin-polarised): 13 s (8 atoms, 360 k-points, 6 steps) and 49 s (16 atoms, 500 k-points, 4 steps) on 16 vCPUs (AMD EPYC).", "r²SCAN single point (16 atoms, 192 k-points, spin-polarised, light settings): 57 s on 16 vCPUs (AMD EPYC).", "r²SCAN single point with band energies (8 atoms, 1,000 k-points, bands at 336 k-points, spin-polarised): 23 s on 16 vCPUs (AMD EPYC).", "r²SCAN single point with density of states (8 atoms, 216 k-points, 1,728-point k-mesh for the density of states, spin-polarised): 16 s on 16 vCPUs (AMD EPYC).", "r²SCAN+SOC single point with density of states (8 atoms, 216 k-points, 1,728-point k-mesh for the density of states): 39 s on 16 vCPUs (AMD EPYC).", "Together these used 1.8 vCPU-hours."]}}